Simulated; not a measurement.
{"formula": "Pb9TiO11", "space_group": "P4", "property": "band gap", "method": {"name": "HSE06, without phonons or spin–orbit coupling, but for the values that name the coupling", "program": "dft", "known_error": "In our tests on 25 oxides of early transition metals to which it gave 2 to 4 eV, HSE06 missed the measured gap, mostly an edge of absorption, by 0.4 eV on average, and was usually too wide."}, "notes": ["Whether the gap is direct is left open, since the calculated cell is nearly 5 copies of a smaller one, whose bands it folds together.", "The change that spin–orbit coupling makes to the gap is from HSE06 made self-consistent with it."], "values": {"band_gap_eV": 2.41, "gap_type": null, "least_direct_gap_eV": null, "band_gap_with_spin_orbit_eV": 2.31}, "structure": {"cell": {"a": 8.959, "c": 4.741}, "sites": [["Pb", "1a", 0, 0, 0], ["Pb", "4d", 0.1017, 0.3027, 0.5137], ["Pb", "4d", 0.1969, 0.6032, 0.0178], ["Ti", "1b", 0.5, 0.5, 0.7783], ["O", "1b", 0.5, 0.5, 0.1445], ["O", "2c", 0, 0.5, 0.7655], ["O", "4d", 0.1035, 0.8015, 0.756], ["O", "4d", 0.3024, 0.4041, 0.7497]], "relaxed_in": "r²SCAN+rVV10", "starting_structure": "a calculated one from the Alexandria database"}, "ground_state": {"method": "r²SCAN+rVV10", "program": "dft", "energy_above_hull_meV_per_atom": 64, "band_gap_eV": 1.98, "band_gap_with_spin_orbit_eV": 1.86, "magnetic_order": "none"}, "run_times": {"this_property": ["HSE06 single point with band energies, 2 runs (21 atoms): 37 s (12 k-points, bands at 2 k-points) and 66 s (45 k-points, bands at 4 k-points) on 16 vCPUs.", "HSE06+SOC single point with band energies (21 atoms, 12 k-points, bands at 2 k-points): 5.7 min on 32 vCPUs (AMD EPYC).", "Together these used 3.5 vCPU-hours."]}}